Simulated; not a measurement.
{"material": "Pm-3m HoHg(100) on P4/nmm ZrSiSe(001)", "family": "joints between two conductors", "design": {"substrate": "ZrSiSe", "film": "HoHg", "fit": 1}, "method": "One abrupt interface between two stoichiometric slabs in vacuum, at 0 K, with the film strained to the substrate. Indices are on the axes of each space group's standard setting. Each crystal was relaxed beforehand in r²SCAN+rVV10 in VASP. The learned potential PET-MAD ranked its faces and endings, and with D3 chose the arrangement, and but for magnetic metals and some other magnets set the film's thinning and inner displacements and each slab's far face, which DFT holds as they are. r²SCAN+rVV10 in our DFT code (PAW, 480 eV, dipole correction) relaxed up to 6 Å on each side of the interface, and the same atoms of each slab alone, for up to three pairs of endings. The values are those of the pair with the highest work of separation less the cost of its two cuts, which is the potential's less what the bare slabs gain in DFT.", "check_against_measurements": {"summary": "The works were compared with published values for 30 pairs. The 6 pairs of solid elements, whose values rest on estimated surface energies, were 0.27 J/m² off (root mean square), but the 24 of a metal on a carbide, nitride or boride, mostly measured as liquid drops and then raised by 28% (the median by which the solid metals' calculated surface energies exceed their liquids' measured surface tensions), were 1.3 J/m² too high on average, and their differences hardly beat predicting none (1.15 against 1.26 J/m²). The work functions of 41 faces, nearly all of elements, were 0.31 eV off, and 0.11 eV too low on average. Works between other compounds, and the distance, are unchecked. About a fifth of the library was added after this comparison: most of its magnets, ordered alloys and semimetals, every crystal of over 24 atoms, and those with Pr, Nd or a noble gas.", "properties": {"work of separation": {"bar": "missed, with an error in a change of 1.18 J/m², against a bar of 0.45 and 1.44 for predicting no change", "least_change_taken_as_resolved": "1.45 J/m²"}, "contact potential": {"bar": "missed, with an error in a change of 0.41 eV, against a bar of 0.30 and 0.82 for predicting no change", "least_change_taken_as_resolved": "0.45 eV"}}}, "known_limit": "Where our DFT code holds a lanthanide's 4f shell in the core, it uses pslibrary's PAW files with an added f projector. That projector was set by agreement with VASP, so a repeat in VASP isn't wholly independent.", "warnings": ["The 4f electrons of Ho are held in the core, as for a trivalent atom, by pslibrary's PAW files with an added f projector that was set by agreement with VASP.", "Nothing tests how far the two crystals would react in time, or whether this interface could be grown. Other faces, endings or oxygen contents can give very different values."], "caution": "Some of these results are doubtful; see the notes after them.", "substrate": {"formula": "ZrSiSe", "space_group": "P4/nmm", "lattice_lengths_A": [3.61, 3.61, 8.538], "face": "(001)", "cells_in_the_ending": 1, "outer_planes_before_relaxing": "Se, Zr at 1.0 Å", "on_the_relaxed_bare_face": "each element's outermost atom lies at a depth of 0.0 Å for Se, 1.1 Å for Zr and 3.3 Å for Si", "bare_work_function_eV": 4.89}, "film": {"formula": "HoHg", "space_group": "Pm-3m", "lattice_lengths_A": [3.66, 3.66, 3.66], "face": "(100)", "cells_in_the_ending": 1, "outer_planes_before_relaxing": "Ho, Hg at 1.8 Å", "on_the_relaxed_bare_face": "each element's outermost atom lies at a depth of 0.0 Å for Ho and 1.6 Å for Hg", "note": "The lattice lengths are the unstrained crystal's, and the bare levels the strained film's.", "bare_work_function_eV": 3.41}, "fit": "1 cell of HoHg(100) on 1 of ZrSiSe(001), with [001] along [100], in 13.0 Å² and 20 atoms; the film is strained by −1.4% and −1.4% in the plane and +1.9% along its normal", "values": {"work_of_separation_J_per_m2": 2.35, "shortest_distance_across_A": 2.84, "contact_potential_eV": -1.48}, "standard_errors": {}, "definitions": {"work_of_separation_J_per_m2": "The energy to part the interface into two relaxed slabs, with the film still strained.", "shortest_distance_across_A": "The shortest distance between an atom of the substrate and one of the film.", "contact_potential_eV": "The film's work function less the substrate's, on the bare faces that join."}, "search": ["the learned potential PET-MAD, with D3's dispersion, relaxed 32 placings of 2 pairs of endings, and has a work of separation of 2.46 J/m² for this one", "ZrSiSe ends, before relaxing and in one cell of its face, in Se, Zr at 1.0 Å", "HoHg ends, before relaxing and in one cell of its face, in Ho, Hg at 1.8 Å", "the potential has no spin, and was given Y in place of Ho"], "other_endings": [], "bonding": "shortest distance across 2.84 Å (Ho–Se, the film's atom first); contacts within 1.17 times their covalent radii and 0.7 Å of both atoms' shortest: Ho–Se 15.4 per nm² at 2.84 Å", "structure": {"cell_A": [[3.61, 0.0, 0.0], [0.0, 3.61, 0.0], [0.0, 0.0, 44.8]], "symbols": "Se Zr Si Si Zr Se Se Zr Si Si Zr Se Hg Ho Hg Ho Hg Ho Hg Ho", "substrate_atoms": 12, "positions_from_the_learned_potential_A": [[1.8, 0.0, 7.21], [3.61, 1.81, 8.34], [3.61, 0.0, 10.48], [1.8, 1.8, 10.48], [1.8, 0.0, 12.63], [0.0, 1.8, 13.67], [1.8, 0.0, 15.83], [0.0, 1.8, 16.87], [3.61, 0.0, 19.01], [1.8, 1.81, 19.01], [1.8, 0.0, 21.12], [3.61, 1.81, 22.28], [0.01, 0.01, 37.59], [1.81, 1.81, 35.86], [0.01, 0.02, 33.96], [1.81, 1.82, 32.04], [0.01, 0.01, 30.18], [1.81, 1.81, 28.28], [0.01, 0.01, 26.31], [1.81, 1.81, 24.48]], "relaxed_positions_A": [[1.8, 0.0, 7.21], [3.61, 1.81, 8.34], [3.61, 0.0, 10.48], [1.8, 1.8, 10.48], [1.8, 0.0, 12.63], [0.0, 1.8, 13.67], [1.8, 0.0, 15.83], [0.0, 1.8, 16.87], [3.61, 0.0, 19.02], [1.8, 1.81, 19.03], [1.81, 0.0, 21.12], [3.61, 1.81, 22.33], [0.0, 0.0, 37.44], [1.81, 1.81, 35.71], [0.01, 0.01, 33.8], [1.81, 1.81, 31.89], [0.0, 0.01, 30.02], [1.81, 1.81, 28.23], [0.0, 0.0, 26.34], [1.81, 1.81, 24.52]], "largest_force_eV_per_A": 0.014}, "notes_on_the_results": {"warnings": ["ZrSiSe has few states at its Fermi level, which its faces, strain or doping can therefore move, and it's calculated without spin–orbit coupling."]}, "run_times": ["structure search with the learned potential PET-MAD and D3 (20 atoms): 71 s on 16 vCPUs (AMD EPYC).", "r²SCAN+rVV10 relaxation of a slab in our DFT code, 3 runs (8 to 20 atoms): 20 to 90 s each on 16 vCPUs (AMD EPYC).", "r²SCAN+rVV10 single point of a slab in our DFT code, 3 runs (8 to 20 atoms): 21 to 94 s each on 16 vCPUs (AMD EPYC)."]}